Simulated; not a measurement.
{"what": "The least recoil energy that knocks F off a surface, as in sputtering and in the ion step of plasma atomic layer etching", "surface": "bare Al(110), then modified (added F: 4 in the cell, or 4.4 per nm²)", "kick": "It's given to the F atom, along the outward normal.", "series": "Other records change the material, its ending, the modifier, its coverage, the kicked atoms or the angle.", "method": "Born–Oppenheimer molecular dynamics in plane-wave PAW DFT, with r²SCAN in VASP, a cutoff of 400 eV and no dipole correction. It has a shifted 2×2 mesh, Gaussian smearing of 0.2 eV, whose free energy it follows, and the PAW files Al and F.", "search": "The kicked atoms are given one common velocity, and the rest start still, at 0 K. Velocity Verlet moves them on VASP's forces, with no thermostat and a time step that keeps each move under about 0.1 Å. As bonds stretch, the electrons are solved again from spin-polarised starts, and a lower state is taken. A trial near the threshold then goes back to about where that state became the lower. The energy that it still gains is added to the outward motion of the kicked atoms and their ligands. A trial ends once the leading atom has turned back, or has come clear, with whatever it carries, by 2.5 Å more than the covalent radii's sum and at least 4 Å, or by 0.8 Å less once it's over the whole slab and pulled by under 0.2 eV/Å. One that does neither in 1.6 ps or 700 steps, or that nears the slab's next image, counts as not leaving. One that is clear counts as leaving if it has energy to spare. That is its kinetic energy along the normal, less the binding that remains and the numerical drift of the total energy, of which a hot molecule, or one with atoms that weren't kicked, is charged only its rise's share. The binding comes from the slab and the fragment calculated apart, each neutral and as it stands. Kicks are tried until one that takes it off and one that doesn't lie within 6%. That assumes that a stronger kick never does less, which can fail where the atom runs into others or can take them with it. Where that seemed likely, a weaker kick was tried too.", "limits": "This is one site and one direction, and counts only the first flight. What leaves is taken to be neutral, and the electrons stay in their lowest state that was found. Their total spin is free to change, which a real flight may be too quick for, and would then cost more. There are no vibrations, which would spread the threshold, and no spin–orbit coupling, which would lower it for a heavy open-shell atom. It isn't the ion energy at which sputtering begins, since an ion passes on only part of its energy, and that has to be turned outwards.", "check_against_measurements": "Three thresholds in r²SCAN were checked against electron-beam damage. A threshold's largest part is the energy to free an atom, which was checked by 24 elements' cohesive energies, without zero-point or spin–orbit terms. In r²SCAN those are a mean of 0.36 eV (6%) off, and the differences between elements 0.51 eV (25%), of which 94% have the right sign. The three thresholds meet the marks that were set beforehand, but those differences miss theirs, of 20%, so a comparison between elemental solids is rough. Its bonds to other elements weren't checked.", "slab": "Al₆₄F₄, over 90 Å². The slab was cut from the bulk crystal, with 8 atomic layers. The lowest 3 are held at the bulk's places. The modified layer is the lowest, in r²SCAN+rVV10 in our DFT code, of those that learned potentials proposed after 6,329 trial structures. A plasma leaves a layer that is less ordered, and often thicker. Its lattice is r²SCAN+rVV10's, from our DFT code. Its free atoms were relaxed in r²SCAN in VASP, to a largest force of 0.04 eV/Å.", "threshold_in_r²SCAN": {"eV": 8.34, "between_eV": [8.063, 8.506], "found": "where the spare energy vanishes, by interpolation", "the_F_leaves_just_above_it_as": "F", "ratio_to_the_frozen_removal_energy": 1.18}, "the_kicked_atoms": {"about": "In r²SCAN, before the kick. Bonds are judged by distance, up to 1.25 times the covalent radii's sum, but none is counted between a compound's cations, and only one for an H on a non-metal. Bader's charges scatter by about 0.1 e between like atoms.", "kicked_mass_Da": 19.0, "depth_of_the_F_under_the_highest_atom_Å": 0.0, "bonds_to_the_rest_Å": {"F–Al": [1.64]}, "Bader_charges_e": {"the_kicked_F": -0.84, "mean_of_the_atoms_that_hold_it": {"Al": 2.51}}}, "frozen_removal_energy": {"about": "The energy to take the kicked atoms far away with every atom frozen, theirs and the slab's, as single points on the r²SCAN structure. The slab and the free atoms are each neutral, and each the lowest that a few starting spins led to. The other methods start from r²SCAN's electronic states, and only rVV10 has long-range dispersion. Nothing relaxes, so it's more than a desorption energy.", "eV": {"r²SCAN": 7.05, "r²SCAN+rVV10": 7.06, "PBEsol": 7.28, "RPBE": 6.77}, "the_methods": "agree that it costs energy", "spread_eV": 0.51, "spread_%_of_r²SCAN's": 7.2, "moments_in_r²SCAN_μB": {"free F": 1, "the slab that is left": 0.94}, "note": "The slab that is left has 0.9 μB in PBEsol and 0.9 μB in RPBE."}, "trials_in_r²SCAN": [{"kick_eV": 8.063, "outcome": "F comes clear, but would fall back", "after_fs": 67, "steps_calculated": 40, "highest_rise_Å": 3.06, "kinetic_energy_along_the_normal_eV": 0.64, "binding_that_remains_eV": 0.97, "spare_eV": -0.39, "gained_by_changes_of_spin_state_eV": 0.01, "drift_of_the_total_energy_%_of_the_kick": 0.8}, {"kick_eV": 8.506, "outcome": "F leaves", "after_fs": 56, "steps_calculated": 39, "highest_rise_Å": 3.03, "kinetic_energy_along_the_normal_eV": 1.3, "binding_that_remains_eV": 0.98, "spare_eV": 0.24, "gained_by_changes_of_spin_state_eV": 0.02, "drift_of_the_total_energy_%_of_the_kick": 0.9}, {"kick_eV": 10.17, "outcome": "F leaves", "after_fs": 48, "steps_calculated": 40, "highest_rise_Å": 3.36, "kinetic_energy_along_the_normal_eV": 3.16, "binding_that_remains_eV": 0.92, "spare_eV": 2.24, "gained_by_changes_of_spin_state_eV": 0.04, "drift_of_the_total_energy_%_of_the_kick": -0.1}], "the_slowest_flight_that_left": {"about": "In r²SCAN, after the kick of 8.506 eV. The rise, the kinetic energy and the pull are along the normal, for the centre of mass of the kicked atoms with any ligands that hung on them, less any that have broken away. Their moment is that within the PAW spheres, which hold only part of it.", "columns": ["fs", "rise_Å", "kinetic_energy_eV", "the_cell's_potential_energy_eV", "pull_back_eV_per_Å", "moment_μB"], "rows": [[6.01, 0.54, 6.8, 1.65, 4.37, 0.0], [13.02, 1.06, 4.61, 3.55, 3.76, 0.0], [20.02, 1.5, 3.16, 4.75, 2.91, 0.0], [30.24, 2.02, 2.07, 5.76, 1.46, 0.36], [42.34, 2.53, 1.53, 6.39, 0.75, 0.44], [55.81, 3.03, 1.3, 6.53, 0.16, 0.5]], "hardest_pull_eV_per_Å": 4.37, "at_a_rise_of_Å": 0.54, "as_F_comes_clear": {"angle_from_the_normal_deg": 20, "kinetic_energy_of_its_sideways_motion_eV": 0.18, "kinetic_energy_of_the_slab_eV": 0.58, "largest_move_of_an_atom_of_the_slab_Å": 0.6}}, "least_energy_of_a_particle_that_could_give_the_kick": {"about": "By the kinematics of one elastic head-on collision, from the r²SCAN threshold. They hold only for one direct hit from behind the atom, as by an electron that has crossed a thin foil, and aren't thresholds for a plasma's ions.", "an_ion_eV": {"He": 14.5, "Ne": 8.35, "Ar": 9.55, "Kr": 13.8, "Xe": 18.9}, "an_electron_keV": 67.7}, "tests_of_the_method": {"The frozen removal energy in r²SCAN on a shifted 3×4 mesh": {"eV": 7.05, "difference_eV": 0.0, "difference_%": 0.0}}, "structure": {"about": "In Å, with atoms counted from 0.", "cell": [[11.281, 0.0, 0.0], [0.0, 7.977, 0.0], [0.0, 0.0, 28.1]], "symbols": ["Al", "Al", "Al", "Al", "Al", "Al", "Al", "Al", "Al", "Al", "Al", "Al", "Al", "Al", "Al", "Al", "Al", "Al", "Al", "Al", "Al", "Al", "Al", "Al", "Al", "Al", "Al", "Al", "Al", "Al", "Al", "Al", "Al", "Al", "Al", "Al", "Al", "Al", "Al", "Al", "Al", "Al", "Al", "Al", "Al", "Al", "Al", "Al", "Al", "Al", "Al", "Al", "Al", "Al", "Al", "Al", "Al", "Al", "Al", "Al", "Al", "Al", "Al", "Al", "F", "F", "F", "F"], "positions": [[1.41, 1.994, 2.0], [1.41, 5.983, 2.0], [4.23, 1.994, 2.0], [4.23, 5.983, 2.0], [7.051, 1.994, 2.0], [7.051, 5.983, 2.0], [9.871, 1.994, 2.0], [9.871, 5.983, 2.0], [2.82, 3.988, 3.41], [2.82, 0.0, 3.41], [5.64, 3.988, 3.41], [5.64, 0.0, 3.41], [8.461, 3.988, 3.41], [8.461, 0.0, 3.41], [0.0, 3.988, 3.41], [0.0, 0.0, 3.41], [4.23, 5.983, 4.82], [4.23, 1.994, 4.82], [7.051, 5.983, 4.82], [7.051, 1.994, 4.82], [9.871, 5.983, 4.82], [9.871, 1.994, 4.82], [1.41, 5.983, 4.82], [1.41, 1.994, 4.82], [5.642, 0.0, 6.218], [5.643, 3.99, 6.249], [8.476, 0.001, 6.248], [8.462, 3.99, 6.267], [-0.003, 0.001, 6.285], [-0.003, 3.988, 6.239], [2.8, 0.001, 6.238], [2.816, 3.989, 6.251], [7.058, 1.978, 7.721], [7.058, 6.001, 7.72], [9.872, 1.984, 7.745], [9.873, 5.996, 7.744], [1.395, 1.995, 7.737], [1.395, 5.984, 7.738], [4.228, 1.984, 7.708], [4.227, 5.998, 7.709], [8.508, 3.992, 9.153], [8.439, -0.002, 9.164], [-0.003, 3.99, 9.128], [-0.013, 0.002, 9.198], [2.781, 3.993, 9.127], [2.831, 0.002, 9.124], [5.631, 3.994, 9.094], [5.648, -0.001, 9.107], [1.404, 6.061, 10.637], [1.404, 1.924, 10.634], [4.239, 5.98, 10.572], [4.236, 2.003, 10.56], [5.637, 7.984, 11.836], [2.899, 0.006, 11.895], [2.786, 3.992, 11.831], [7.045, 5.928, 10.644], [8.37, 0.008, 11.909], [7.046, 2.05, 10.625], [-1.41, -1.932, 10.682], [0.039, 3.993, 11.852], [8.541, -3.989, 11.926], [5.556, 3.984, 11.913], [7.044, -4.655, 14.789], [9.875, 1.937, 10.676], [8.363, -4.087, 13.779], [7.047, -6.303, 14.736], [5.723, -4.103, 13.774], [7.043, -3.847, 16.215]], "held_atoms": [0, 1, 2, 3, 4, 5, 6, 7, 8, 9, 10, 11, 12, 13, 14, 15, 16, 17, 18, 19, 20, 21, 22, 23], "kicked_atoms": [67], "direction_of_the_kick": [0, 0, 1], "moves_of_over_0.2_Å_by_the_end_of_the_trial_at_8.506_eV": {"Al 62": [0.0, 0.18, 0.57], "F 64": [-0.12, 0.09, 0.27], "F 65": [0.0, 0.18, 0.25], "F 66": [0.12, 0.09, 0.27], "F 67": [0.01, -0.58, 3.03]}}, "run_times": ["r²SCAN relaxation in VASP (68 atoms): 899 s on 32 vCPUs (Intel Xeon).", "single point in VASP (r²SCAN), 7 runs (67 to 68 atoms): 137 to 3,082 s each on 32 vCPUs (AMD EPYC, Intel Xeon).", "single points of a free atom or molecule in VASP, in several spin states (r²SCAN) (1 atoms): 45 s on 16 vCPUs (AMD EPYC).", "a leg of a r²SCAN trajectory in VASP, 4 runs (68 atoms): 1,402 to 5,384 s each on 32 vCPUs (AMD EPYC).", "single points in VASP (r²SCAN, r²SCAN+rVV10, PBEsol, RPBE), 2 runs (67 to 68 atoms): 292 to 1,407 s each on 32 vCPUs (AMD EPYC, Intel Xeon).", "single points of a free atom or molecule in VASP, in several spin states (r²SCAN, r²SCAN+rVV10, PBEsol, RPBE) (1 atoms): 59 s on 16 vCPUs (AMD EPYC).", "r²SCAN single point in VASP, with Bader's charges by critic2 (68 atoms): 194 s on 32 vCPUs (Intel Xeon)."]}